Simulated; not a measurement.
{"formula": "Na2ZrS3", "space_group": "C2/m", "property": "orbital make-up of the electronic states", "method": {"name": "r²SCAN, with Löwdin's projections of the states", "program": "our DFT code", "known_error": "In our tests on 61 crystals, our DFT code and VASP agreed within 0.05 eV on a centre and 1 point on a share nine times in ten, but another choice of orbitals often changes a share by 10 to 60% of itself, and typically moves a centre by 0.1 eV, or by 0.3 for an early metal's d and 0.7 for a metal's p."}, "notes": ["Our DFT code projects the states on free atoms' orbitals, made orthogonal by Löwdin's method, and our own script averages over energy, so counts and shares are approximate.", "A shell's centre is the mean energy of the middle 80% of its filled states, over all its element's atoms, and its marks are the means around their 10% and 90% points. Its count includes its share of the bonds, so a formally empty shell has one too.", "Energies are from the valence-band top, and states are counted down to −17 eV. A shell may have gaps between its marks, so its centre is a mean and needn't be a level. Weight in a distant band can pull a mark far out, and the centre too.", "The shares of the highest filled and the lowest empty state are means over any states that are degenerate with them. Those within 0.3 eV can differ, since a flatter band nearby can outweigh that state.", "The rest of the states lies in shells that aren't named, such as most elements' outer s, or in no orbital, as between the atoms. Most metals' empty p shells aren't projected on, so their neighbours' counts and shares take in part of that weight.", "The remaining notes are on the crystal's structure and ground state.", "The gap in r²SCAN is typically 20 to 30% too narrow, by our tests."], "structure": {"cell": {"a": 6.661, "b": 11.546, "c": 6.934, "beta": 108.94}, "sites": [["Na", "2a", 0, 0, 0], ["Na", "2d", 0, 0.5, 0.5], ["Na", "4g", 0, 0.3419, 0], ["Zr", "4h", 0, 0.1682, 0.5], ["S", "4i", 0.214, 0, 0.7224], ["S", "8j", 0.2442, 0.1807, 0.2771]], "relaxed_in": "r²SCAN", "starting_structure": "a calculated one from the Materials Project"}, "values": {"filled_shells": {"Zr 4d": {"electrons_per_atom": 2.5, "centre_eV": null, "lower_mark_eV": null, "upper_mark_eV": -1.3}, "S 3p": {"electrons_per_atom": 4.9, "centre_eV": -1.75, "lower_mark_eV": -3.1, "upper_mark_eV": -0.5}}, "shares_within_0.3_eV_of_the_valence_band_top_percent": {"S 3p": 97, "Zr 4d": 2, "the rest": 2}, "shares_within_0.3_eV_of_the_conduction_band_bottom_percent": {"Zr 4d": 74, "S 3p": 15, "the rest": 11}, "shares_of_the_highest_filled_state_percent": {"S 3p": 98, "Zr 4d": 1, "the rest": 1}, "shares_of_the_lowest_empty_state_percent": {"Zr 4d": 72, "S 3p": 11, "the rest": 17}}, "ground_state": {"method": "r²SCAN", "program": "our DFT code", "energy_above_hull_meV_per_atom": 0, "magnetic_order": "none"}, "notes_on_the_results": {"notes": ["Part of Zr 4d lies far down, among the s bands, which pull its lower mark down to −9.4 eV, and can pull its centre too, which comes out at −2.96 eV, so neither is given as a value."]}, "run_times": {"this_property": ["Our DFT code, r²SCAN single point with density of states (12 atoms, 100 k-points, 900-point k-mesh for the density of states): 19 s on 16 vCPUs (AMD EPYC)."]}}